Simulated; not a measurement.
{"formula": "YNiNpO6", "space_group": "P-31c", "property": "effective masses", "method": {"name": "r²SCAN+U without spin–orbit coupling or phonons, as the bare bands' conductivity masses, averaged over each edge's carriers at 300 K", "program": "The DFT code and BoltzTraP2 26.3.1"}, "notes": ["A carrier's mass is the harmonic mean over directions.", "The distance to the next band is the least at one k-point, among the states within 0.1 eV of the edge.", "The moments are held in their order, which a real crystal may have lost at 300 K. Another order, even of nearly the same energy, can halve or double a heavy mass.", "Values are capped at 50 mₑ. A heavier mass is only rough, and the interpolation's noise can make it far too light.", "These masses can depend strongly on the U, and with the same U two codes differed by a quarter in one of our tests. Real carriers in such a crystal may hop as small polarons, which are left out.", "In reality an actinide's 5f bands are much changed by spin–orbit coupling and by correlation, which are left out, so the figures for any edge that is made of them are only a rough guide.", "The remaining notes are on the crystal's structure and ground state.", "In our tests on oxides of divalent Mn or Ni, the gap in r²SCAN with a U was mostly too narrow, by up to 1.8 eV.", "With spin–orbit coupling a gap in r²SCAN+U is usually too narrow, so it needn't be nearer the real one than the gap without.", "r²SCAN+U can choose the wrong magnetic order, or give one to a crystal that really has none."], "caution": "Some of these results are doubtful; see the notes after them.", "structure": {"cell": {"a": 5.242, "c": 9.915}, "sites": [["Y", "2b", 0, 0, 0], ["Ni", "2c", "1/3", "2/3", 0.25], ["Np", "2d", "2/3", "1/3", 0.25], ["O", "12i", 0.0073, 0.3533, 0.6374]], "relaxed_in": "r²SCAN+U (U = 2.4 eV on Ni)", "starting_structure": "a calculated one from the Alexandria database"}, "values": {"electron_mass_mₑ": "over 50", "electron_masses_by_direction_mₑ": {"in the ab plane": "over 50", "along c": "over 50"}, "electron_density_of_states_mass_mₑ": 43, "effective_density_of_conduction_states_at_300_K_per_cm3": 7.2e+21, "conduction_bottom_at": "A", "distance_to_the_next_conduction_band_of_its_spin_eV": 0.02, "hole_mass_mₑ": 14, "hole_masses_by_direction_mₑ": {"in the ab plane": 9.7, "along c": "over 50"}, "hole_density_of_states_mass_mₑ": 18, "effective_density_of_valence_states_at_300_K_per_cm3": 1.9e+21, "valence_top_at": "M", "distance_to_the_next_valence_band_of_its_spin_eV": 0.08}, "ground_state": {"method": "r²SCAN+U", "program": "dft", "energy_above_hull_meV_per_atom": 32, "magnetic_order": "antiferromagnetic", "kind_of_order_is_decided_in_this_method": false}, "notes_on_the_results": {"notes": ["Electrons, whose edge lies at A: 330 mₑ in the ab plane and 9900 along c, with a harmonic mean of 490. Their density-of-states mass, with all bands and valleys, is 43.3 mₑ. At the edge's own wavevector, the next band of its spin lies 0.03 eV higher. Among the states within 0.1 eV of the edge, that vertical distance falls to about 0.02 eV.", "Holes, whose edge lies at M: 9.74 mₑ in the ab plane and 460 along c, with a harmonic mean of 14.5. Their density-of-states mass, with all bands and valleys, is 17.9 mₑ. At the edge's own wavevector, the next band of its spin lies 0.25 eV lower. Among the states within 0.1 eV of the edge, that vertical distance falls to about 0.08 eV.", "The gap of these bands, 0.90 eV, is well under HSE06's, 2.52, but HSE06 can overstate the gaps of such compounds, so either may be the nearer.", "The remaining notes are on the crystal's structure and ground state.", "The magnetic order is undecided, since the lowest states are too close to rank with confidence.", "The gap depends on the order: in r²SCAN+U and on the same k-points, another state, with a net moment of 2.0 μB per formula unit, has a gap that is 0.07 eV narrower."], "on_the_method": {"known_error": "We have no test on magnets or on bands as narrow as its electrons' and holes', whose masses depend strongly on the functional and the U, and whose real carriers often hop as small polarons."}}, "run_times": {"this_property": ["r²SCAN+U single point with band energies, 4 runs (18 atoms, 196 k-points, spin-polarised): from 30 s (bands at 40 k-points) to 80 s (bands at 320 k-points) on 16 vCPUs, summing to 4.2 min.", "BoltzTraP2, band interpolation and Boltzmann transport (18 atoms, 14 bands, 43 irreducible k-points): 9 s on 4 vCPUs (AMD EPYC).", "Together these used 69 vCPU-minutes."]}}